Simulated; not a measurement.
{"material": "amorphous SiO₂/largely crystalline HfO₂ with an oxide layer of Eu, at 3.6×10¹⁴ cations/cm²", "family": "thinner and thicker dipole layers between amorphous silica and largely crystalline hafnia", "design": {"dopant": "Eu", "codopant": null, "share": 50, "cations": 4}, "added_cations_1e14_per_cm2": {"Eu": 3.63}, "method": "Learned potentials made this structure. NEP89 quenched the two films, and PET-MAD relaxed them, and then, with every mass set to 25 u, melted the middle of the stack at 5000 K, held it at 3200 K for 4.5 ps, cooled it to 1400 K in 9 ps and then to 100 K, and relaxed it. r²SCAN in VASP at 420 eV (PAW, Γ point, dipole correction) then relaxed it for up to 12 steps, towards 0.12 eV/Å. Atoms tagged 0 stayed where the potentials put them, and those tagged 2 moved as one body. A threshold shift is the vacuum step of a blank, which is the same stack with a layer of HfO₂, less this stack's. The learned potential is poor for open 4f shells, so it melted Y in place of Eu, and only the DFT relaxation tells the two apart. There Eu is trivalent, with its 4f electrons held in the core, so their levels are left out of the gap. Our DFT code has no PAW file of Eu, Gd or Yb with 4f in the core, so VASP calculated these cells. The undoped ones are our DFT code's. The blank's layer has as many cations as this one. What HSE06 adds to the blank is taken from a blank with eight. No cell was tested for whether bonds still join the silica to the hafnia.", "check_against_measurements": "At this dose the method failed its check. With La, Al and Y, mean shifts from the blank were 0.165 V off, where predicting no shift gives 0.166, though the three came out in the measured order. From the stack with no layer, which wasn't the check's zero, they were 0.05 V off. The measured values were interpolated or scaled from other doses, and the other elements and quantities are unchecked at this one. No measured shift was compared for Eu.", "limits": "There is no silicon channel, gate metal or fixed charge, and the layer was put at the interface by hand. The potentials have no explicit long-range electrostatics. PET-MAD's energies favour large dipoles more than r²SCAN's do, so it probably exaggerates differences between layers. The slab's free faces can set its gap. The melt's height is fixed by an assumed volume for each oxide, which the added thickness mostly repeats.", "note": "This is one small glass. Its step scatters from glass to glass by 0.6 to 1.2 V, depending on the layer, so only the mean of many is a prediction. A state's shares are of its weight inside VASP's PAW spheres, and another division would give other shares.", "zero_of_the_shifts": "The blank only adds HfO₂ to HfO₂, which should shift nothing, yet its vacuum step lies 0.21 ± 0.05 V from that of the stack with no layer, for an unknown cause. So the zero of these shifts is unsure by about that much, and those from the blank were mostly more negative than the measured ones.", "threshold_shift_of_all_cells_V": {"mean": -0.26, "standard_error": 0.078, "cells": 127, "mean_from_the_stack_with_no_layer": -0.049}, "r2SCAN": {"vacuum_step_hafnia_less_silica_eV": -2.249, "slab_gap_eV": 3.954, "highest_filled_state_shares": {"O": 0.93, "Si": 0.0, "Hf": 0.03, "Eu": 0.04}, "lowest_empty_state_shares": {"O": 0.15, "Si": 0.0, "Hf": 0.85, "Eu": 0.0}, "threshold_shift_V": 1.586, "largest_force_left_eV_per_angstrom": 0.036, "dopants": {"Eu": {"effective_coordination_number": 4.72, "oxygen_bond_angstrom": 2.273, "share_of_its_oxygens_on_Si": 0.45, "share_of_its_oxygens_on_Hf": 0.65}}, "Si_O_Si_bridges": 43, "oxygens_on_one_Si": 10, "O_O_bonds": 0}, "structure_from_the_learned_potentials": {"cell_angstrom": [10.5, 10.5, 28.0], "elements": "O O O O O O O O O Si O O Si Si O Si Si Si O O O O O O O Si O O O O O Si O O O O O O O O O O Si Si Si O Si O O O Si O O O Si Si O O Si Si Si O Si O Si Si O O Si O Si Si O Hf O O Hf Hf Hf O O Hf Hf O O O O Hf O O O O Hf Hf Hf Hf Hf O O O O Hf Hf O O O Hf O Hf O O O Hf Hf O O Hf O O Hf O Hf O O O Hf Hf O O O O O O Hf O O O O O O O O O O Eu Eu Eu O O Eu O O O O", "tags": "0110111011010100010100100010011100100001110011011111110100010000010011112111221212211112112211111122211222221222112122222212122111112212221211111111111111", "positions_angstrom": [[2.528, 2.356, 7.812], [2.574, 8.424, 10.963], [0.172, 8.216, 10.093], [9.384, 2.866, 5.539], [3.521, 3.041, 12.199], [7.0, 4.917, 11.177], [2.026, 6.663, 13.861], [5.701, 1.542, 8.197], [5.393, 1.793, 10.717], [1.627, 7.389, 10.061], [9.777, 0.232, 5.808], [1.806, 5.98, 10.766], [1.121, 2.605, 8.586], [0.765, 7.68, 14.276], [4.651, 5.591, 5.269], [5.046, 5.304, 8.423], [5.757, 1.38, 6.584], [0.04, 9.763, 9.562], [10.267, 6.33, 7.624], [10.017, 0.352, 10.693], [6.161, 8.542, 7.926], [0.676, 4.146, 8.429], [4.98, 6.201, 12.267], [8.3, 8.687, 6.257], [2.06, 7.514, 8.41], [2.782, 2.344, 6.193], [3.168, 0.447, 11.372], [6.246, 7.569, 5.484], [6.214, 5.723, 7.392], [9.303, 4.563, 13.232], [1.664, 10.192, 9.283], [9.641, 3.033, 13.797], [2.756, 3.814, 5.505], [6.211, 10.37, 6.11], [7.427, 2.988, 9.464], [10.495, 1.789, 7.744], [9.468, 9.701, 8.263], [2.093, 6.323, 6.1], [4.251, 1.66, 5.971], [4.439, 9.388, 9.567], [1.05, 2.326, 10.186], [6.468, 7.684, 10.584], [6.706, 8.83, 6.43], [8.045, 3.649, 6.125], [2.988, 9.793, 10.202], [3.71, 8.598, 15.252], [3.29, 5.213, 6.088], [6.938, 9.706, 15.209], [8.316, 2.171, 14.031], [4.683, 6.679, 9.2], [4.252, 1.679, 11.846], [5.151, 4.013, 9.366], [1.038, 9.156, 13.716], [9.809, 6.984, 14.109], [1.117, 7.121, 7.138], [8.15, 4.022, 10.486], [1.428, 1.684, 5.544], [7.371, 4.934, 5.297], [9.78, 4.975, 8.391], [10.35, 1.888, 11.217], [6.162, 5.963, 5.786], [6.855, 2.518, 6.149], [9.676, 9.382, 6.692], [8.59, 4.231, 7.565], [10.389, 1.69, 6.112], [5.467, 8.106, 9.34], [3.717, 4.89, 7.618], [0.492, 8.458, 6.447], [6.465, 6.413, 11.697], [9.146, 5.143, 9.848], [5.891, 2.573, 9.413], [8.587, 5.929, 13.805], [3.564, 9.071, 22.731], [3.756, 2.947, 15.949], [0.154, 7.773, 18.673], [4.456, 3.118, 17.816], [1.815, 2.67, 22.301], [1.816, 7.919, 22.298], [0.306, 4.006, 17.003], [7.067, 6.63, 22.667], [3.549, 5.602, 19.165], [3.564, 5.255, 21.2], [5.315, 7.918, 22.299], [1.997, 2.695, 17.072], [10.413, 2.622, 18.413], [8.793, 0.304, 17.012], [8.922, 4.932, 17.215], [0.068, 0.006, 21.2], [0.03, 0.179, 19.072], [5.826, 3.121, 15.548], [0.063, 3.821, 22.724], [5.314, 9.386, 20.911], [1.693, 1.305, 18.521], [5.489, 1.691, 18.608], [5.115, 6.712, 18.502], [3.817, 9.73, 16.938], [6.84, 4.536, 16.579], [7.636, 5.461, 15.046], [0.066, 6.632, 22.667], [3.566, 1.381, 22.673], [1.816, 4.135, 20.909], [7.113, 9.553, 17.085], [3.006, 6.547, 15.685], [8.817, 9.39, 20.907], [1.817, 1.408, 20.719], [8.818, 6.66, 20.713], [8.815, 2.668, 22.294], [0.066, 9.073, 22.725], [8.76, 1.501, 18.594], [7.062, 3.819, 22.72], [5.312, 1.407, 20.713], [7.066, 1.38, 22.664], [8.948, 6.461, 18.549], [1.765, 6.58, 18.642], [5.315, 6.658, 20.715], [6.972, 5.777, 18.881], [5.313, 2.669, 22.294], [8.814, 4.138, 20.906], [8.821, 1.41, 20.711], [0.064, 5.254, 21.199], [1.818, 6.657, 20.715], [7.065, 0.003, 21.198], [3.624, 0.484, 18.96], [3.565, 3.822, 22.726], [1.862, 10.281, 17.216], [7.064, 5.255, 21.198], [3.565, 0.004, 21.204], [7.234, 2.775, 18.075], [7.641, 6.75, 12.77], [1.75, 5.457, 16.933], [0.158, 5.28, 19.069], [3.184, 7.666, 17.635], [1.818, 9.383, 20.907], [8.816, 7.922, 22.295], [8.396, 8.007, 17.405], [3.565, 6.63, 22.67], [0.065, 1.38, 22.67], [5.313, 4.136, 20.904], [3.503, 0.946, 15.429], [7.066, 9.071, 22.724], [7.106, 0.244, 19.088], [5.464, 8.597, 17.885], [1.065, 7.727, 15.896], [5.218, 5.803, 16.735], [10.43, 9.234, 17.143], [3.115, 5.192, 12.39], [3.014, 10.071, 13.746], [4.898, 0.892, 13.114], [10.412, 3.326, 15.219], [6.525, 1.206, 14.575], [5.506, 0.524, 16.984], [0.212, 2.161, 12.801], [9.083, 2.894, 11.175], [3.369, 4.658, 14.92]]}, "structure_after_r2SCAN": {"cell_angstrom": [10.5, 10.5, 28.0], "elements": "O O O O O O O O O Si O O Si Si O Si Si Si O O O O O O O Si O O O O O Si O O O O O O O O O O Si Si Si O Si O O O Si O O O Si Si O O Si Si Si O Si O Si Si O O Si O Si Si O Hf O O Hf Hf Hf O O Hf Hf O O O O Hf O O O O Hf Hf Hf Hf Hf O O O O Hf Hf O O O Hf O Hf O O O Hf Hf O O Hf O O Hf O Hf O O O Hf Hf O O O O O O Hf O O O O O O O O O O Eu Eu Eu O O Eu O O O O", "tags": "0110111011010100010100100010011100100001110011011111110100010000010011112111221212211112112211111122211222221222112122222212122111112212221211111111111111", "positions_angstrom": [[2.528, 2.356, 7.812], [2.551, 8.416, 10.964], [0.162, 8.198, 10.085], [9.384, 2.866, 5.539], [3.556, 2.944, 12.225], [7.031, 4.871, 11.196], [2.11, 6.641, 13.78], [5.701, 1.542, 8.197], [5.443, 1.79, 10.701], [1.612, 7.375, 10.045], [9.777, 0.232, 5.808], [1.784, 5.955, 10.722], [1.121, 2.605, 8.586], [0.832, 7.584, 14.265], [4.651, 5.591, 5.269], [5.046, 5.304, 8.423], [5.757, 1.38, 6.584], [0.04, 9.741, 9.551], [10.267, 6.33, 7.624], [10.044, 0.321, 10.697], [6.161, 8.542, 7.926], [0.676, 4.146, 8.429], [5.066, 6.206, 12.283], [8.3, 8.687, 6.257], [2.06, 7.514, 8.41], [2.782, 2.344, 6.193], [3.186, 0.433, 11.299], [6.246, 7.569, 5.484], [6.214, 5.723, 7.392], [9.397, 4.523, 13.188], [1.663, 10.158, 9.247], [9.746, 3.006, 13.774], [2.756, 3.814, 5.505], [6.211, 10.37, 6.11], [7.462, 2.974, 9.444], [10.495, 1.789, 7.744], [9.468, 9.701, 8.263], [2.093, 6.323, 6.1], [4.251, 1.66, 5.971], [4.45, 9.345, 9.581], [1.08, 2.302, 10.176], [6.525, 7.649, 10.559], [6.706, 8.83, 6.43], [8.045, 3.649, 6.125], [2.987, 9.76, 10.162], [3.808, 8.559, 15.174], [3.29, 5.213, 6.088], [7.01, 9.532, 15.132], [8.43, 2.146, 14.045], [4.686, 6.67, 9.214], [4.299, 1.61, 11.803], [5.175, 4.013, 9.364], [0.984, 9.119, 13.823], [9.874, 6.9, 14.163], [1.117, 7.121, 7.138], [8.184, 3.993, 10.483], [1.428, 1.684, 5.544], [7.371, 4.934, 5.297], [9.78, 4.975, 8.391], [10.384, 1.856, 11.2], [6.162, 5.963, 5.786], [6.855, 2.518, 6.149], [9.676, 9.382, 6.692], [8.59, 4.231, 7.565], [10.389, 1.69, 6.112], [5.495, 8.085, 9.34], [3.717, 4.89, 7.618], [0.492, 8.458, 6.447], [6.543, 6.393, 11.686], [9.156, 5.135, 9.852], [5.924, 2.574, 9.398], [8.66, 5.871, 13.766], [3.696, 9.048, 22.591], [3.862, 2.924, 15.852], [0.264, 7.707, 18.528], [4.571, 3.055, 17.722], [1.947, 2.647, 22.161], [1.948, 7.896, 22.158], [0.452, 3.974, 16.946], [7.199, 6.607, 22.527], [3.672, 5.571, 19.048], [3.696, 5.232, 21.06], [5.447, 7.895, 22.159], [2.127, 2.653, 16.993], [10.531, 2.553, 18.289], [8.851, 0.27, 16.877], [9.054, 4.871, 17.114], [0.2, -0.018, 21.06], [0.146, 0.137, 18.939], [5.908, 3.08, 15.478], [0.195, 3.798, 22.584], [5.446, 9.362, 20.771], [1.815, 1.25, 18.394], [5.611, 1.634, 18.483], [5.233, 6.663, 18.389], [3.954, 9.672, 16.851], [6.94, 4.461, 16.511], [7.694, 5.39, 14.98], [0.198, 6.608, 22.527], [3.698, 1.358, 22.533], [1.948, 4.111, 20.769], [7.221, 9.472, 16.995], [3.138, 6.498, 15.587], [8.949, 9.366, 20.767], [1.949, 1.385, 20.579], [8.95, 6.637, 20.573], [8.947, 2.645, 22.154], [0.198, 9.05, 22.585], [8.878, 1.449, 18.46], [7.194, 3.796, 22.58], [5.444, 1.383, 20.573], [7.198, 1.356, 22.524], [9.072, 6.402, 18.423], [1.889, 6.546, 18.506], [5.447, 6.634, 20.575], [7.096, 5.719, 18.776], [5.445, 2.646, 22.154], [8.946, 4.115, 20.766], [8.953, 1.386, 20.571], [0.196, 5.231, 21.059], [1.95, 6.633, 20.575], [7.197, -0.02, 21.058], [3.756, 0.429, 18.843], [3.697, 3.799, 22.586], [2.007, 10.236, 17.102], [7.196, 5.232, 21.058], [3.697, -0.019, 21.064], [7.352, 2.721, 17.966], [7.75, 6.725, 12.728], [1.933, 5.368, 16.858], [0.3, 5.228, 18.945], [3.324, 7.623, 17.539], [1.95, 9.36, 20.767], [8.948, 7.898, 22.155], [8.482, 7.937, 17.32], [3.697, 6.606, 22.53], [0.197, 1.357, 22.53], [5.445, 4.113, 20.764], [3.636, 0.927, 15.367], [7.198, 9.048, 22.584], [7.232, 0.209, 18.978], [5.576, 8.547, 17.804], [1.226, 7.569, 15.869], [5.343, 5.746, 16.647], [10.537, 9.196, 16.946], [3.181, 5.137, 12.29], [3.009, 10.038, 13.679], [4.962, 0.774, 13.023], [10.563, 3.309, 15.164], [6.61, 1.088, 14.499], [5.648, 0.459, 16.873], [0.284, 2.121, 12.773], [9.116, 2.855, 11.156], [3.48, 4.631, 14.826]]}, "run_times": ["melt and quench of 2 cells with the learned potential PET-MAD, 64 runs (154 atoms): 1,886 to 5,614 s each on 4 vCPUs (AMD EPYC, Intel Xeon).", "r²SCAN relaxation in VASP, 127 runs (154 atoms): 874 to 3,984 s each on 16 vCPUs (AMD EPYC, Intel Xeon).", "HSE06 single point in VASP, 4 runs (154 atoms): 1,485 to 1,872 s each on 16 vCPUs (AMD EPYC, Intel Xeon)."]}